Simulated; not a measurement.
{"formula": "C10H13Cl3S2Se", "space_group": "P-1", "property": "effective masses", "method": {"name": "r²SCAN+rVV10 without spin–orbit coupling or phonons, as the bare bands' conductivity masses, averaged over each edge's carriers at 300 K", "program": "The DFT code and BoltzTraP2 26.3.1"}, "notes": ["A carrier's mass is the harmonic mean over directions.", "The distance to the next band is the least at one k-point, among the states within 0.1 eV of the edge.", "A density-of-states mass gives the effective density of states at 300 K, and can lie under the conductivity mass where a band isn't parabolic.", "Values are capped at 50 mₑ. A heavier mass is only rough, and the interpolation's noise can make it far too light.", "Coordinates of k are in the reciprocal axes of the conventional cell.", "The remaining notes are on the crystal's structure and ground state.", "In a crystal of molecules, the gap in r²SCAN+rVV10 was typically 35 to 45% narrower than by G₀W₀ in our tests."], "values": {"electron_mass_mₑ": 29, "electron_masses_by_direction_mₑ": {"at 7° from the normal to the ac plane": 15, "at 23° from [10−1]": 41, "at 6° from [101]": "over 50"}, "electron_density_of_states_mass_mₑ": 14, "effective_density_of_conduction_states_at_300_K_per_cm3": 1.3e+21, "conduction_bottom_at": "zone-boundary point k = (0.5, 0, −0.5)", "distance_to_the_next_conduction_band_eV": 0.0, "hole_mass_mₑ": 22, "hole_masses_by_direction_mₑ": {"along b": 8.5, "at 5° from c": "over 50", "normal to the bc plane": "over 50"}, "hole_density_of_states_mass_mₑ": 12, "effective_density_of_valence_states_at_300_K_per_cm3": 1e+21, "valence_top_at": "zone-boundary point k = (0.5, 0, −0.5)", "distance_to_the_next_valence_band_eV": 0.26}, "structure": {"cell": {"a": 7.552, "b": 9.14, "c": 10.848, "alpha": 95.3, "beta": 96.45, "gamma": 106.57}, "sites": [["C", "2i", 0.009, 0.1147, 0.1655], ["C", "2i", 0.0915, 0.7327, 0.0276], ["C", "2i", 0.0827, 0.0394, 0.2682], ["C", "2i", 0.0831, 0.3285, 0.0447], ["C", "2i", 0.1313, 0.2519, 0.1421], ["C", "2i", 0.1655, 0.9466, 0.907], ["C", "2i", 0.1869, 0.2876, 0.458], ["C", "2i", 0.2148, 0.8691, 0.0035], ["C", "2i", 0.3013, 0.6325, 0.7463], ["C", "2i", 0.3169, 0.3046, 0.224], ["H", "2i", 0.0127, 0.9962, 0.6642], ["H", "2i", 0.0609, 0.3043, 0.4102], ["H", "2i", 0.128, 0.9417, 0.2341], ["H", "2i", 0.1317, 0.6745, 0.1037], ["H", "2i", 0.1567, 0.2204, 0.535], ["H", "2i", 0.1811, 0.4336, 0.0259], ["H", "2i", 0.1809, 0.6437, 0.7886], ["H", "2i", 0.2613, 0.0527, 0.8881], ["H", "2i", 0.2912, 0.3979, 0.4921], ["H", "2i", 0.2902, 0.5108, 0.7265], ["H", "2i", 0.3064, 0.6882, 0.6613], ["H", "2i", 0.3505, 0.9155, 0.0608], ["H", "2i", 0.3563, 0.4246, 0.2671], ["Se", "2i", 0.4037, 0.8126, 0.3761], ["S", "2i", 0.2892, 0.1834, 0.3528], ["S", "2i", 0.4964, 0.2716, 0.1393], ["Cl", "2i", 0.1226, 0.6214, 0.3446], ["Cl", "2i", 0.2839, 0.954, 0.5629], ["Cl", "2i", 0.4748, 0.2923, 0.7822]], "relaxed_in": "r²SCAN+rVV10", "starting_structure": "a measured one from the Crystallography Open Database"}, "ground_state": {"method": "r²SCAN+rVV10", "program": "dft", "energy_above_hull_meV_per_atom": 103, "magnetic_order": "none"}, "notes_on_the_results": {"notes": ["Electrons, whose edge lies at the zone-boundary point k = (0.5, 0, −0.5): 15.2 mₑ at 7° from the normal to the ac plane, 40.7 at 23° from [10−1] and 72 at 6° from [101], with a harmonic mean of 28.8. Their density-of-states mass, with all bands and valleys, is 14.2 mₑ. At the edge's own wavevector, the next band lies 0.03 eV higher. Among the states within 0.1 eV of the edge, that vertical distance falls to zero.", "Holes, whose edge lies at the zone-boundary point k = (0.5, 0, −0.5): 8.48 mₑ along b, 64 at 5° from c and 250 normal to the bc plane, with a harmonic mean of 21.8. Their density-of-states mass, with all bands and valleys, is 11.8 mₑ. At the edge's own wavevector, the next band lies 0.32 eV lower. Among the states within 0.1 eV of the edge, that vertical distance falls to about 0.26 eV."], "on_the_method": {"known_error": "We have no test on crystals of molecules or on bands as narrow as its electrons' and holes', whose masses depend strongly on the functional, and whose real carriers often hop as small polarons."}}, "run_times": {"this_property": ["r²SCAN+rVV10 single point with band energies, 4 runs (58 atoms, 18 k-points): from 15 s (bands at 42 k-points) to 2.2 min (bands at 320 k-points) on 16 vCPUs, summing to 4.7 min.", "BoltzTraP2, band interpolation and Boltzmann transport (58 atoms, 6 bands, 286 irreducible k-points): 2 s on 4 vCPUs (AMD EPYC).", "Together these used 76 vCPU-minutes."]}}